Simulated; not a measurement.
{"formula": "RbNpN2", "space_group": "C2/m", "property": "Mössbauer parameters", "of": {"nucleus": "237Np"}, "method": {"name": "r²SCAN", "program": "dft", "known_error": "In our tests its isomer shifts missed 6 measured ones by 6 mm/s on average, of a range of 92."}, "notes": ["The parameters are for atoms at rest. They are calculated with harder PAW data than usual. Velocities are for the γ ray of 59.54 keV. The coupling is eQVzz, for the ground level's tabulated quadrupole moment Q of +3886 mb (Stone, IAEA, INDC(NDS)-0833, 2021).", "The isomer shift is against NpAl₂, from the density at the nucleus by a straight line that is fitted to the measured shifts of 6 sites. So few sites, of which only one is in a metal, make the known error itself unsure. The one of Np(VI) was missed by 16 mm/s when it was left out of the fit. We haven't compared this nucleus's calculated couplings with measured ones.", "Spin–orbit coupling is left out, which can move the gradients at and beside Np. In our tests it moved some heavy elements' by next to nothing, and Bi's in Bi₂Se₃ by over half.", "The gradients are those of the magnetic state, whose order, uneven filling of the orbitals or slight distortion can give a site a gradient or an asymmetry that the structure's symmetry forbids.", "The remaining notes are on the crystal's structure and ground state.", "A partly filled 5f shell has several states in r²SCAN, and a calculation can end in one that is up to 0.1 eV per atom above the lowest, with another gap and another ranking of the magnetic orders. An order of the 5f electrons can distort a crystal far more here than it really does: in our tests it strained a cubic one by 3.5%.", "The ground state's moments on neptunium are the spins alone, without the orbital moments that spin–orbit coupling brings. The real moments on neptunium, and their order, may be quite different, or they may vanish.", "r²SCAN puts the filled 5f levels of neptunium too high and the empty ones too low, so the real gap may be much wider than r²SCAN's.", "With spin–orbit coupling a gap in r²SCAN is usually too narrow, so it needn't be nearer the real one than the gap without.", "r²SCAN can choose the wrong magnetic order, or give one to a crystal that really has none."], "caution": "The crystal's structure or ground state is in some doubt; see the notes after the results.", "values": {"sites": {"Np": {"isomer_shift_mm_per_s": -19, "quadrupole_coupling_mm_per_s": null}}}, "structure": {"cell": {"a": 5.905, "b": 3.784, "c": 6.833, "beta": 102.7}, "sites": [["Rb", "2a", 0, 0, 0], ["Np", "2d", 0, 0.5, 0.5], ["N", "4i", 0.2599, 0, 0.6607]], "relaxed_in": "r²SCAN", "starting_structure": "a calculated one from the Alexandria database"}, "ground_state": {"method": "r²SCAN", "program": "dft", "energy_above_hull_meV_per_atom": 0, "magnetic_order": "ferromagnetic", "kind_of_order_is_decided_in_this_method": false}, "notes_on_the_results": {"notes": ["At Np the calculation gives a quadrupole coupling eQVzz of +118.10 mm/s, from Vzz = +60.4 at 40° to its shortest bond (to N) and η = 0.11, with Vzz in 10²¹ V/m².", "No quadrupole coupling is given as a value, since the f shell may be partly filled, and this calculation can't be relied on for which of its orbitals are filled.", "No hyperfine field is given, since at Np it usually comes mostly from the 5f electrons' orbital moment, which needs spin–orbit coupling.", "The remaining notes are on the crystal's structure and ground state.", "The crystal's relaxation began in space group R-3m with 4 atoms in the primitive cell, and didn't keep that symmetry.", "The magnetic order is undecided, since the lowest states are too close to rank with confidence.", "The gap depends on the order: in r²SCAN and on the same k-points, another state, with opposed spins and no net moment, has a gap that is 0.43 eV wider."]}, "run_times": {"this_property": ["r²SCAN single point with electric field gradients (8 atoms, 288 k-points, spin-polarised, 800 eV cutoff): 1.9 min on 16 vCPUs (Intel Xeon)."]}}